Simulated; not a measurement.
{"formula": "Sr5CaAl2O8F2", "space_group": "Fmm2", "property": "refractive index and optical absorption", "method": {"name": "r²SCAN by independent particles, moved to HSE06's gap, without excitons, local fields, phonons or spin–orbit coupling", "program": "dft", "known_error": "In our tests on 54 crystals with direct gaps over 1.2 eV, it missed the refractive index measured below the gap by 3% on average, while Abbe numbers were about a quarter too high, and absorption near the edge was often only half the measured."}, "notes": ["The remaining notes are on the crystal's structure and ground state.", "The gap in r²SCAN is typically 20 to 30% too narrow, by our tests."], "values": {"refractive_index_at_long_wavelengths": 1.75, "electronic_permittivity": 3.08, "refractive_index_at_589_nm": 1.77, "refractive_index_at_589_nm_by_polarisation": {"along a": 1.78, "along b": 1.77, "along c": 1.78}, "birefringence_at_long_wavelengths": 0.008, "birefringence_at_589_nm": 0.009, "abbe_number": 53, "onset_of_direct_absorption_at_1_per_μm_eV": 6.45, "onset_above_band_gap_eV": 0.45, "onset_of_direct_absorption_at_10_per_μm_eV": 7.17, "direct_absorption_at_589_nm_per_μm": 0, "efficiency_of_an_ideal_solar_cell_0.5_μm_thick_by_direct_absorption_percent": 0.0}, "structure": {"cell": {"a": 9.514, "b": 11.077, "c": 9.41}, "sites": [["Sr", "4a", 0, 0, 0], ["Sr", "8b", 0.25, 0.25, 0.0903], ["Sr", "8d", 0.1678, 0, 0.3359], ["Ca", "4a", 0, 0, 0.6623], ["Al", "8c", 0, 0.2497, 0.3366], ["O", "8c", 0, 0.1471, 0.4831], ["O", "8c", 0, 0.1466, 0.1934], ["O", "16e", 0.1418, 0.1473, 0.8327], ["F", "8d", 0.2441, 0, 0.5872]], "relaxed_in": "r²SCAN", "starting_structure": "a calculated one from the Materials Project"}, "ground_state": {"method": "r²SCAN", "program": "dft", "energy_above_hull_meV_per_atom": 9, "magnetic_order": "none"}, "notes_on_the_results": {"notes": ["Every transition is moved up by 0.89 eV, which makes the least direct gap 6.41 eV, as in HSE06. The band gap in HSE06 is 6.00 eV, and without phonons nothing is absorbed between the two.", "The transition across r²SCAN's least direct gap, at Γ, is allowed: its Kane energy 2|p|²/m is 3.12 eV, as a mean over polarisations (5.0 along a, 0.00 along b and 4.3 along c). That is summed over the 2 transitions within about 0.03 eV of the lowest.", "Some polarisation reaches 1 per μm at 6.43 eV, and at 6.53 eV all of them do, a spread of 0.10 eV. By axis, it is first reached at 6.44 eV along a, 6.53 eV along b and 6.43 eV along c.", "Up to 13 eV, the mean ε₂, smoothed, has a peak of 4.8 at 9.3 eV.", "The onsets share the error of HSE06's gap. In our tests on crystals other than halides to which it gave 4 to 6 eV, HSE06 missed 14 measured band gaps by 0.4 eV on average, nearly always too narrow, and 28 edges of absorption by as much, either way."]}, "run_times": {"this_property": ["HSE06 single point with band energies (18 atoms, 3×3×3 k-mesh, bands at 4 k-points): 29 s on 16 vCPUs (AMD EPYC).", "r²SCAN single point with independent-particle optics, 2 runs (18 atoms, 75 k-points): 32 s (1 k-point for the optics, 68 empty bands) and 5.2 min (88 empty bands) on 4 vCPUs (AMD EPYC).", "Together these used 31 vCPU-minutes."]}}